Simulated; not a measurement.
{"formula": "TiGa3", "space_group": "I4/mmm", "property": "optical response and colour of a metal", "method": {"name": "r²SCAN", "program": "dft", "known_error": "In our tests on 21 metals, its reflectance near 633 nm missed the measured one by 4 percentage points in the median, but by 19 to 28 in copper, TiN and AuAl₂, and in an earlier test by 38 in VN."}, "notes": ["The spectrum is that of independent particles, without local fields or spin–orbit coupling. The free electrons' damping isn't calculated, but taken as 0.1 eV. The transitions between bands are smeared by 0.1 eV, and their lifetimes, which would smooth peaks and dips, are left out.", "A reflectance is a flat surface's at normal incidence, and the colour is that of its mirror reflection in daylight. They and ε are means over polarisations. The film is free-standing and has that mean ε, and the sunlight is AM1.5G. The sphere is far smaller than the wavelength, and a value for a range is a mean over photon energy.", "The lowest plasmon is taken as the first energy at which ε₁ rises through zero with an ε₂ under 2, or under 5 if that zero is sharp. The strongest peak of energy loss can lie far higher. Over 8 eV ε₁ often grazes zero, so the plasmon can be many eV wide, and another zero could have counted. Its energy hasn't been tested against measurement.", "The remaining notes are on the crystal's structure and ground state.", "A crystal with this formula and space group has been made, but this one began from another, predicted structure, and needn't have the same arrangement of atoms."], "structure": {"cell": {"a": 3.82, "c": 16.843}, "sites": [["Ti", "4e", 0, 0, 0.1189], ["Ga", "4c", 0, 0.5, 0], ["Ga", "4d", 0, 0.5, 0.25], ["Ga", "4e", 0, 0, 0.3768]], "relaxed_in": "r²SCAN", "starting_structure": "a guess, made by putting other elements into another crystal's structure, and relaxing or resizing it with learned potentials"}, "values": {"unscreened_plasma_energy_of_free_electrons_eV": 4.3, "least_unscreened_plasma_energy_over_polarisations_eV": 3.13, "polarisation_of_plasmon_and_onset": "across c", "lowest_plasmon_eV": 15.25, "interband_onset_eV": null, "reflectance_percent": {"450 nm": 58, "550 nm": 58, "633 nm": 56, "650 nm": 56}, "permittivity_at_633_nm": {"ε1": 12, "ε2": 30}, "interband_ε2": {"0.5 eV": 20, "0.75 eV": 23, "1 eV": 31, "1.25 eV": 26, "1.5 eV": 27, "2 eV": 29, "3 eV": 23, "5 eV": 15}, "colour_CIELAB": {"L*": 80, "a*": -1, "b*": -1, "C*": 2}, "sunlight_absorbed_by_an_opaque_piece_percent": 43, "daylight_through_a_10_nm_film_percent": 13, "width_of_hyperbolic_range_eV": 0.0, "absorption_of_a_small_sphere_in_water_um2_per_um3": {"400 to 700 nm": 8.5, "700 to 1350 nm": 3.6}, "mean_interband_ε2_from_800_to_2500_nm": 26}, "ground_state": {"method": "r²SCAN", "program": "dft", "energy_above_hull_meV_per_atom": 5, "magnetic_order": "none"}, "notes_on_the_results": {"notes": ["The free electrons' plasma energy is 4.30 eV (4.8 across c and 3.1 along c). The plasmon is given for light polarised across c, where the crystal conducts best. That polarisation's ε₁ first rises through zero at 0.78 eV, but with an ε₂ of 20 that is too damped to count as a plasmon. The lowest zero that is sharp, or has little loss, is the plasmon at 15.25 eV.", "Up to 8 eV, the mean ε₂ of the transitions between bands has local peaks of 31 at 1.0 eV and 31 at 2.3 eV. For light polarised across c, the ε₂ of the transitions between bands is already over 1 at 0.3 eV, the lowest energy that is looked at, so no onset is given. A clear window, in which it stays under 1 just above the plasmon, is looked for only where the plasmon lies under 5 eV.", "The absorption of a small sphere of it in water has no strong, clear peak between 0.5 and 5 eV, but rises to 29 μm² per μm³ by 5 eV. The sphere's plasmon needs ε₁ near −3.5 and a small ε₂.", "From 3.43 eV to 4.33 eV, ε₁ is negative for one polarisation and positive for another, and that is the widest of several such stretches. But to count as hyperbolic it has to be larger in size than ε₂ in both, and no such range is 0.05 eV wide. Within that stretch it comes nearest at 4.04 eV, where ε is −4.8 + 20i across c and 6.1 + 20i along c.", "The remaining notes are on the crystal's structure and ground state.", "The crystal lies 5 meV per atom above another structure of this formula, a measured one (COD 1533859) in space group I4/mmm too but with its atoms arranged differently."]}, "run_times": {"this_property": ["r²SCAN single point with independent-particle optics (8 atoms, 512 k-points, 100 bands, k·p interpolation between the k-points): 32 s on 4 vCPUs (AMD EPYC)."]}}